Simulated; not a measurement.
{"formula": "C14H9Cl2NO5", "space_group": "P-1", "property": "refractive index and optical absorption", "method": {"name": "r²SCAN+rVV10 by independent particles, moved to HSE06's gap, without excitons, local fields, phonons or spin–orbit coupling", "program": "dft", "known_error": "In our tests on three crystals of molecules or rare-gas atoms the refractive index was 6 to 9% too high, partly because their relaxed cells are denser than the measured ones."}, "notes": ["Local fields, which are strong in a molecule or a molecular ion, would lower the index most along its bonds, and can halve the birefringence, though they hardly changed a carbonate's.", "The onsets rest on HSE06's gap, which is too narrow in such crystals, and leave out excitons, which lower a real edge and so take back much of that error, or reverse it. In our two tests, that gap lay 0.3 and 0.4 eV above the measured edge of absorption.", "Coordinates of k are in the reciprocal axes of the conventional cell.", "The remaining notes are on the crystal's structure and ground state.", "In a crystal of molecules, the gap in r²SCAN+rVV10 was typically 35 to 45% narrower than by G₀W₀ in our tests."], "values": {"refractive_index_at_long_wavelengths": 1.81, "electronic_permittivity": 3.27, "refractive_index_at_589_nm": 1.88, "refractive_index_at_589_nm_by_polarisation": {"at 19° from b": 1.68, "at 46° from a": 1.85, "at 27° from c": 2.09}, "birefringence_at_long_wavelengths": 0.33, "birefringence_at_589_nm": 0.406, "abbe_number": 13, "onset_of_direct_absorption_at_1_per_μm_eV": 3.37, "onset_above_band_gap_eV": 0.02, "onset_of_direct_absorption_at_10_per_μm_eV": 3.42, "direct_absorption_at_589_nm_per_μm": 0, "efficiency_of_an_ideal_solar_cell_0.5_μm_thick_by_direct_absorption_percent": 1.8}, "structure": {"cell": {"a": 8.465, "b": 9.695, "c": 10.322, "alpha": 62.66, "beta": 68.4, "gamma": 69.96}, "sites": [["C", "2i", 0.0008, 0.2436, 0.0883], ["C", "2i", 0.0142, 0.5826, 0.7544], ["C", "2i", 0.1335, 0.3016, 0.2225], ["C", "2i", 0.1408, 0.2159, 0.1428], ["C", "2i", 0.1475, 0.645, 0.8822], ["C", "2i", 0.1428, 0.1518, 0.5285], ["C", "2i", 0.1573, 0.5567, 0.8044], ["C", "2i", 0.1561, 0.0884, 0.6751], ["C", "2i", 0.2773, 0.2191, 0.4125], ["C", "2i", 0.3013, 0.092, 0.7054], ["C", "2i", 0.3418, 0.6805, 0.2778], ["C", "2i", 0.4215, 0.2263, 0.443], ["C", "2i", 0.4179, 0.8106, 0.3827], ["C", "2i", 0.4338, 0.1644, 0.59], ["H", "2i", 0.006, 0.1791, 0.0243], ["H", "2i", 0.0309, 0.146, 0.5054], ["H", "2i", 0.0551, 0.0338, 0.7674], ["H", "2i", 0.2577, 0.1288, 0.1228], ["H", "2i", 0.2707, 0.466, 0.7856], ["H", "2i", 0.2461, 0.6322, 0.3819], ["H", "2i", 0.2803, 0.7895, 0.1996], ["H", "2i", 0.4086, 0.594, 0.2253], ["H", "2i", 0.4784, 0.7171, 0.6494], ["O", "2i", 0.1875, 0.9759, 0.9606], ["O", "2i", 0.2666, 0.8633, 0.4298], ["O", "2i", 0.2798, 0.2806, 0.2643], ["O", "2i", 0.4611, 0.9821, 0.8802], ["O", "2i", 0.4753, 0.7116, 0.3105], ["N", "2i", 0.3175, 0.0126, 0.8587], ["Cl", "2i", 0.0192, 0.4638, 0.6693], ["Cl", "2i", 0.3243, 0.6131, 0.9467]], "relaxed_in": "r²SCAN+rVV10", "starting_structure": "a measured one from the Crystallography Open Database"}, "ground_state": {"method": "r²SCAN+rVV10", "program": "dft", "energy_above_hull_meV_per_atom": 394, "magnetic_order": "none"}, "notes_on_the_results": {"notes": ["Every transition is moved up by 0.80 eV, which makes the least direct gap 3.37 eV, as in HSE06. That is also its band gap, to within 0.02 eV.", "The transition across r²SCAN+rVV10's least direct gap, at the zone-boundary point k = (0.5, 0, 0.5), is weak: its Kane energy 2|p|²/m is 0.49 eV, as a mean over polarisations. The first transition at that point whose mean Kane energy is 1 eV or more lies 1.95 eV higher. But absorption is strong just above that gap, so the transition across the least direct gap doesn't describe the edge.", "Some polarisation reaches 1 per μm at 3.37 eV, and at 4.83 eV all of them do, a spread of 1.45 eV. The first polarisation lies at 25° from c and the last at 50° from a, 89° apart.", "Up to 10 eV, the mean ε₂, smoothed by 0.1 eV, has 5 peaks, of which the lowest in energy and the most prominent are 2.1 at 3.5 eV, 2.2 at 3.9 eV, 4.9 at 5.5 eV and 1.4 at 7.0 eV.", "The remaining notes are on the crystal's structure and ground state.", "Its volume ends 5% smaller than in the measured structure from which it began. The calculation leaves out thermal and zero-point expansion."]}, "run_times": {"this_property": ["HSE06 single point with band energies (62 atoms, 18 k-points, bands at 6 k-points): 1.9 min on 32 vCPUs (Intel Xeon).", "r²SCAN+rVV10 single point with independent-particle optics (62 atoms, 36 k-points, 273 bands, k·p interpolation between the k-points): 1.7 min on 16 vCPUs (Intel Xeon).", "r²SCAN+rVV10 single point with independent-particle optics (62 atoms, 36 k-points, 1 k-point for the optics, 90 empty bands): 49 s on 16 vCPUs (AMD EPYC).", "Together these used 1.7 vCPU-hours."]}}